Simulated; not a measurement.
{"formula": "Y2CuSn6", "space_group": "Cmmm", "property": "Mössbauer parameters", "of": {"nucleus": "119Sn"}, "method": {"name": "r²SCAN", "program": "dft", "known_error": "In our tests its isomer shifts missed 27 measured ones by 0.12 mm/s on average, and its splittings were typically a quarter off, and too large for tin(II)."}, "notes": ["The parameters are for atoms at rest. Velocities are for the γ ray of 23.87 keV. The splitting has the sign of eQVzz, for the excited level's tabulated quadrupole moment Q of −132 mb (Stone, IAEA, INDC(NDS)-0833, 2021). A site's number counts its element's sites in the structure's order.", "The isomer shift is against CaSnO₃ or SnO₂, from the density at the nucleus by a straight line that is fitted to the measured shifts of 27 sites. How well it ranks similar crystals hasn't been tested.", "Spin–orbit coupling is left out, which can move the gradients at and beside Sn. In our tests it moved some heavy elements' by next to nothing, and Bi's in Bi₂Se₃ by over half.", "Where the asymmetry is near 1, the signs and Vzz's axis say little.", "The remaining notes are on the crystal's structure and ground state.", "r²SCAN puts grey tin, the reference for Sn, about 0.1 eV per atom too far below white tin, the metal (against the real difference in Mehl et al., arXiv:2010.07168). So a metal's formation energy can be about 0.1 eV too high for each Sn atom, as our fit to measured intermetallics also finds, with a wide scatter. That changes its energy above the hull only where elemental Sn is a competing phase."], "values": {"sites": {"Sn1": {"isomer_shift_mm_per_s": 2.19, "quadrupole_splitting_mm_per_s": 0.46, "Vzz_1e21_V_per_m2": 4.87, "asymmetry": 0.97}, "Sn2": {"isomer_shift_mm_per_s": 2.2, "quadrupole_splitting_mm_per_s": 0.38, "Vzz_1e21_V_per_m2": -4.58, "asymmetry": 0.23, "Vzz_axis": "along b"}, "Sn3": {"isomer_shift_mm_per_s": 2.11, "quadrupole_splitting_mm_per_s": 1.47, "Vzz_1e21_V_per_m2": -16.0, "asymmetry": 0.82, "Vzz_axis": "along c"}}, "mean_isomer_shift_mm_per_s": 2.17}, "structure": {"cell": {"a": 4.387, "b": 22.56, "c": 4.493}, "sites": [["Y", "4i", 0, 0.1761, 0], ["Cu", "2c", 0.5, 0, 0.5], ["Sn", "4i", 0, 0.4307, 0], ["Sn", "4j", 0, 0.0713, 0.5], ["Sn", "4j", 0, 0.2938, 0.5]], "relaxed_in": "r²SCAN", "starting_structure": "a calculated one from the Open Quantum Materials Database"}, "ground_state": {"method": "r²SCAN", "program": "dft", "energy_above_hull_meV_per_atom": 21, "magnetic_order": "none"}, "notes_on_the_results": {"notes": ["At Sn1 the asymmetry is so near 1 that the quadrupole splitting and Vzz have no sign.", "By Löwdin's projections, Sn1's valence shell holds 1.48 s and 2.67 p electrons, of which the p orbital along the axis of Vzz holds 0.94 electrons, and the two across it 0.87 each on average; Sn2's valence shell holds 1.48 s and 2.68 p electrons, of which the p orbital along the axis of Vzz holds 0.95 electrons, and the two across it 0.86 each on average; Sn3's valence shell holds 1.42 s and 2.83 p electrons, of which the p orbital along the axis of Vzz holds 1.11 electrons, and the two across it 0.86 each on average. These counts move charge from anions to cations, so they compare only between sites with like neighbours, and to about 0.03 electron. In our tests such counts followed large changes of a gradient, but not always those of about 10%. In a few test crystals an s electron was worth about +3.6 mm/s of shift, and a p electron −0.4."]}, "run_times": {"this_property": ["r²SCAN single point with electric field gradients, 2 runs (9 atoms): 12 s (800 k-points) and 20 s (1,760 k-points) on 16 vCPUs (AMD EPYC).", "r²SCAN single point (9 atoms, 432 k-points): 39 s on 4 vCPUs (AMD EPYC).", "Together these used 11 vCPU-minutes."]}}